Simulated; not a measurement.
{"formula": "KCd4P3", "space_group": "R-3m", "property": "refractive index and optical absorption", "method": {"name": "r²SCAN by independent particles, moved to HSE06's gap, without excitons, local fields, phonons or spin–orbit coupling", "program": "dft", "known_error": "In our tests on 54 crystals with direct gaps over 1.2 eV, it missed the refractive index measured below the gap by 3% on average, while Abbe numbers were about a quarter too high, and absorption near the edge was often only half the measured."}, "caution": "The crystal's structure or ground state is in some doubt; see the notes after the results.", "structure": {"cell": {"a": 4.366, "c": 35.675}, "sites": [["K", "3a", 0, 0, 0], ["Cd", "6c", 0, 0, 0.1982], ["Cd", "6c", 0, 0, 0.409], ["P", "3b", 0, 0, 0.5], ["P", "6c", 0, 0, 0.2706]], "relaxed_in": "r²SCAN", "starting_structure": "a measured one from the Crystallography Open Database"}, "values": {"refractive_index_at_long_wavelengths": 3.22, "electronic_permittivity": 10.4, "refractive_index_at_589_nm": 4.07, "refractive_index_at_589_nm_by_polarisation": {"across c": 4.11, "along c": 4.0}, "birefringence_at_long_wavelengths": 0.323, "birefringence_at_589_nm": 0.115, "abbe_number": null, "onset_of_direct_absorption_at_1_per_μm_eV": 0.69, "onset_above_band_gap_eV": 0.07, "onset_of_direct_absorption_at_10_per_μm_eV": 2.08, "direct_absorption_at_589_nm_per_μm": 12, "efficiency_of_an_ideal_solar_cell_0.5_μm_thick_by_direct_absorption_percent": 17.4}, "ground_state": {"method": "r²SCAN", "program": "dft", "energy_above_hull_meV_per_atom": 0, "magnetic_order": "none"}, "notes_on_the_results": {"notes": ["Every transition is moved up by 0.28 eV, which makes the least direct gap 0.62 eV, as in HSE06. That is also its band gap.", "The transition across r²SCAN's least direct gap, at Γ, is allowed: its Kane energy 2|p|²/m is 2.53 eV, as a mean over polarisations (3.8 across c and 0.00 along c). That is summed over the 2 transitions within about 0.03 eV of the lowest.", "Some polarisation reaches 1 per μm at 0.65 eV, and at 1.29 eV all of them do, a spread of 0.63 eV. By axis, it is first reached at 0.65 eV across c and 1.29 eV along c. In between, the strongest absorption falls back to 1.8 per μm, at 1.28 eV.", "Up to 8 eV, the mean ε₂, smoothed, has peaks of 1.1 at 0.9 eV, 10 at 2.4 eV, 15 at 3.5 eV and 18 at 4.6 eV.", "Light of 589 nm lies above the direct gap, so the index there is the real part of a complex one, which we haven't tested and which can change fast with the wavelength. The mean index doesn't rise from 656 nm to 486, where it is 3.65 and 3.09, so it has no Abbe number.", "Sunlight (AM1.5G) offers 61.4 mA/cm² above the band gap of 0.62 eV, of which a film 500 nm thick on a mirror, with no reflection at its front, absorbs 54.2. With only the radiative loss of a perfect absorber with that gap, a film's efficiency would be 17.4%.", "The onsets share the error of HSE06's gap. In our tests on 27 semiconductors to which it gave under 1 eV, HSE06 missed the measured gap by 0.2 eV on average.", "The remaining notes are on the crystal's structure and ground state.", "In r²SCAN, a gap as narrow as this crystal's is often half the real one, or less."]}, "run_times": {"this_property": ["HSE06 single point with band energies (8 atoms, 100 k-points, bands at 2 k-points): 26 s on 16 vCPUs (AMD EPYC).", "r²SCAN single point with independent-particle optics, 2 runs (8 atoms, 169 k-points): 10 s (1 k-point for the optics, 11 empty bands) and 3.0 min (37 empty bands) on 4 vCPUs (AMD EPYC).", "Together these used 20 vCPU-minutes."]}}